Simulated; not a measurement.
{"formula": "Sr2CuGe2", "space_group": "C2/m", "property": "relaxed structure and formation energy", "method": {"name": "r²SCAN", "program": "dft", "known_error": "On alloys and other crystals with few anions or none in our tests, it missed measured formation enthalpies by 0.05 eV per atom and volumes by 1.5% on average. Its competing phases and elements may have used any of our builds. Put on one zero, their energies agreed within 0.13 meV per atom in nine of ten, but about one magnetic run in fifty ended in another state."}, "notes": ["A learned potential took the relaxation's first steps, and DFT finished it. No distortion of lower symmetry was looked for, except any that an order of spins or orbitals brings, so the crystal may be unstable against one.", "The hull is built from a list of measured and predicted phases of these elements, in the same method. Most of those were relaxed by a learned potential and then loosely by DFT, which in a few left the potential's cell as it was.", "In our tests the cohesive energies of 22 transition metals missed by 0.4 eV per atom on average, and a compound carries its elements' errors in proportion.", "The states at the Fermi level are averaged over about 0.1 eV.", "A label such as Sr1 counts that element's sites, in the structure's order.", "The formation energy is relative to fcc Sr (ferromagnetic in r²SCAN, unlike the real metal; the moments lower that metal by about 8 meV per Sr atom), fcc Cu and diamond Ge.", "Our list of phases has no other structure of this formula, so none was compared."], "values": {"formation_energy_eV_per_atom": -0.548, "energy_above_hull_meV_per_atom": 29, "cohesive_energy_eV_per_atom": 3.6, "band_gap_eV": 0.0, "states_at_fermi_level_per_eV_per_atom": 0.5, "unenhanced_sommerfeld_coefficient_mJ_per_K2_per_mol_of_atoms": 1.19, "density_g_per_cm3": 5.03, "volume_Å3_per_atom": 25.37, "magnetic_order": "none", "dimensions_of_bonding": 3, "is_polar": false, "nearest_neighbours_Å": {"Ge–Ge": 2.48, "Cu–Ge": 2.5, "Sr–Ge": 3.12}, "neighbours": {"Sr1": "6 Ge at 3.12 to 3.44 Å, 2 Cu at 3.18 Å and 3 Sr (2 at 3.85 and 1 at 3.89 Å)", "Sr2": "7 Ge at 3.25 to 3.45 Å and 4 Cu (2 at 3.32, 1 at 3.33 and 1 at 3.34 Å)", "Cu": "3 Ge (2 at 2.50 and 1 at 2.55 Å) and 6 Sr at 3.18 to 3.34 Å", "Ge1": "1 Ge at 2.48 Å, 2 Cu at 2.50 Å and 6 Sr at 3.12 to 3.45 Å", "Ge2": "1 Cu at 2.55 Å, 1 Ge at 2.62 Å (Cu–Ge–Ge 112°) and 7 Sr at 3.21 to 3.44 Å"}, "lowest_mixture_of_other_formulas": [{"formula": "SrGe", "space_group": "Cmcm", "share_of_atoms": 0.8, "formation_energy_eV_per_atom": -0.721, "structure_is_from": "the Materials Project"}, {"formula": "Cu", "share_of_atoms": 0.2}], "energy_above_that_mixture_meV_per_atom": 29}, "structure": {"cell": {"a": 11.549, "b": 4.388, "c": 11.151, "beta": 116.11}, "sites": [["Sr", "4i", 0.1014, 0, 0.3996], ["Sr", "4i", 0.2882, 0, 0.851], ["Cu", "4i", 0.4404, 0, 0.1843], ["Ge", "4i", 0.0382, 0, 0.9123], ["Ge", "4i", 0.394, 0, 0.3874]], "relaxed_in": "r²SCAN", "before_relaxation": {"source": "a calculated one from the Alexandria database", "space_group": "C2/m", "cell": {"a": 11.6, "b": 4.429, "c": 11.249, "beta": 116.46}, "sites": [["Sr", "4i", 0.1, 0, 0.3995], ["Sr", "4i", 0.2889, 0, 0.8499], ["Cu", "4i", 0.4373, 0, 0.1829], ["Ge", "4i", 0.0411, 0, 0.9143], ["Ge", "4i", 0.3909, 0, 0.3869]]}}, "notes_on_the_results": {"notes": ["The relaxed crystal is itself among the listed phases, one from Alexandria.", "No moments survive from a start with parallel spins."]}, "run_times": {"relaxation_and_ground_state": ["The learned potential PET-MAD, first guess at the structure, which DFT may not use (10 atoms): 10 s on 4 vCPUs (Intel Xeon).", "r²SCAN single point, 2 runs (10 atoms): 14 s (128 k-points, light settings) and 18 s (40 k-points, spin-polarised) on 4 vCPUs (AMD EPYC).", "r²SCAN single point, 2 runs (10 atoms): 9 s (128 k-points, spin-polarised, light settings) and 13 s (400 k-points) on 16 vCPUs (AMD EPYC).", "r²SCAN relaxation (10 atoms, 180 k-points, 5 steps): 15 s on 16 vCPUs (AMD EPYC).", "r²SCAN single point with band energies (10 atoms, 200 k-points, bands at 278 k-points): 26 s on 16 vCPUs (AMD EPYC).", "Together these used 20 vCPU-minutes."]}}